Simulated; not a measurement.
{"formula": "Ni2Pt", "space_group": "Cmcm", "property": "orbital make-up of the electronic states", "method": {"name": "r²SCAN, with Löwdin's projections of the states", "program": "our DFT code", "known_error": "In our tests on 61 crystals, our DFT code and VASP agreed within 0.05 eV on a centre and 1 point on a share nine times in ten, but another choice of orbitals often changes a share by 10 to 60% of itself, and typically moves a centre by 0.1 eV, or by 0.3 for an early metal's d and 0.7 for a metal's p."}, "notes": ["Our DFT code projects the states on free atoms' orbitals, made orthogonal by Löwdin's method, and our own script averages over energy, so counts and shares are approximate.", "A shell's centre is the mean energy of the middle 80% of its filled states, over all its element's atoms, and its marks are the means around their 10% and 90% points. Its count includes its share of the bonds, so a formally empty shell has one too.", "Energies are from the Fermi level, and states are counted down to −12 eV. A shell may have gaps between its marks, so its centre is a mean and needn't be a level. Weight in a distant band can pull a mark far out, and the centre too.", "Densities of states are of both spins, and are converged to about 5%, except beside narrow peaks and in dips. Those at the Fermi level are averaged over about 0.1 eV, so beside a steep edge they take in its tail.", "The rest of the states lies in shells that aren't named, such as most elements' outer s, or in no orbital, as between the atoms. Most metals' empty p shells aren't projected on, so their neighbours' counts and shares take in part of that weight.", "These states are calculated without spin–orbit coupling, which would split Pt 5d.", "The remaining notes are on the crystal's structure and ground state.", "r²SCAN can give a metal moments that are too large, or that the real one lacks, and can choose the wrong order."], "structure": {"cell": {"a": 3.616, "b": 11.018, "c": 3.703}, "sites": [["Ni", "4c", 0, 0.0881, 0.25], ["Ni", "4c", 0, 0.749, 0.25], ["Pt", "4c", 0, 0.4113, 0.25]], "relaxed_in": "r²SCAN", "starting_structure": "a calculated one from the Alexandria database"}, "values": {"filled_shells": {"Ni 3d": {"electrons_per_atom": 8.8, "centre_eV": -2.18, "lower_mark_eV": -4.5, "upper_mark_eV": -0.7}, "Pt 5d": {"electrons_per_atom": 9.0, "centre_eV": -3.91, "lower_mark_eV": -6.0, "upper_mark_eV": -1.0}}, "states_at_the_fermi_level_per_eV_per_atom": 1.1, "mean_states_per_eV_per_atom_in_ranges_from_the_fermi_level": {"−1.5 to 0 eV": 1.67, "−0.3 to 0 eV": 1.03, "0 to 0.3 eV": 1.2, "0 to 1.5 eV": 0.65}, "shares_at_the_fermi_level_percent": {"Ni 3d": 78, "Pt 5d": 15, "the rest": 7}, "states_at_the_fermi_level_per_eV_per_atom_of_its_element": {"Ni 3d": 1.29, "Pt 5d": 0.49}}, "ground_state": {"method": "r²SCAN", "program": "our DFT code", "energy_above_hull_meV_per_atom": 7, "magnetic_order": "ferromagnetic"}, "notes_on_the_results": {"notes": ["Within 1.5 eV of the Fermi level the density of states, per eV and atom and averaged over about 0.1 eV, is highest (2.48) at −1.30 eV. Within 1.5 eV of the Fermi level it is lowest (0.29) at the upper end of that range."]}, "run_times": {"this_property": ["Our DFT code, r²SCAN single point with density of states (6 atoms, 10×10×10 k-mesh, 6,498-point k-mesh for the density of states, spin-polarised): 65 s on 16 vCPUs (AMD EPYC)."]}}